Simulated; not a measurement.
{"formula": "PtSO4", "space_group": "Ibam", "property": "band gap under pressure", "method": {"name": "r²SCAN+rVV10, from cells of slightly less and more volume with the shape and atoms relaxed, at 0 K", "program": "dft", "known_error": "In our tests of r²SCAN on nine mostly stiff crystals without moments, the gap's dE/d ln V was on average 1.0 eV from the measured one and its dE/dP 7 meV per GPa, though a soft crystal's error per GPa can be many times that."}, "notes": ["Its molecules, chains or layers are only weakly bound to one another, so the modulus, and any slope per GPa, is rough.", "The slopes leave out spin–orbit coupling, which can change them.", "The remaining notes are on the crystal's structure and ground state.", "In our tests on compounds of Rh, Ir, Pd, Pt or Au with oxygen or a halogen, the gap in r²SCAN+rVV10 was typically 30 to 50% narrower than HSE06's, which may itself be too wide."], "caution": "Some of these results are doubtful; see the notes after them.", "values": {"gap_slope_with_pressure_meV_per_GPa": 2.5, "gap_slope_with_log_volume_eV": -0.09, "least_direct_gap_slope_with_log_volume_eV": -0.33, "hydrostatic_bulk_modulus_GPa": 37.2}, "structure": {"cell": {"a": 4.067, "b": 8.272, "c": 8.808}, "sites": [["Pt", "4c", 0, 0, 0], ["S", "4b", 0.5, 0, 0.25], ["O", "16k", 0.2057, 0.3904, 0.155]], "relaxed_in": "r²SCAN+rVV10", "starting_structure": "a calculated one from the Open Quantum Materials Database"}, "ground_state": {"method": "r²SCAN+rVV10", "program": "dft", "energy_above_hull_meV_per_atom": 13, "band_gap_eV": 1.64, "band_gap_with_spin_orbit_eV": 1.59, "magnetic_order": "none"}, "notes_on_the_results": {"notes": ["With 2% less and more volume (steps of 0.02 in ln V), and the shape and atoms relaxed, the pressure changes by +0.84 and −0.65 GPa, which is a bulk modulus of 37.2 GPa. Each 1% of volume changes a by 0.09%, b by 0.87% and c by 0.03%.", "The r²SCAN+rVV10 gap changes by +1 meV when squeezed and by −3 meV when stretched, so dE/d ln V is −0.09 eV and dE/dP is 2.5 meV per GPa. The two sides differ, so that slope is rough.", "The least direct gap changes by +6 meV when squeezed and by −7 meV when stretched, so its dE/d ln V is −0.33 eV and its dE/dP is 8.8 meV per GPa.", "A slope of under 1 eV in the volume is within the method's error, so even its sign is unsure.", "The remaining notes are on the crystal's structure and ground state.", "The crystal lies 13 meV per atom above another structure of this formula, one from OQMD in space group P4_2/m."]}, "run_times": {"this_property": ["r²SCAN+rVV10 relaxation in a fixed cell, 6 runs (12 atoms, 320 k-points): from 7 s (1 step) to 16 s (4 steps) on 16 vCPUs, summing to 62 s.", "r²SCAN+rVV10 single point with band energies, 3 runs (12 atoms, 81 k-points, bands at 49 k-points): 19 to 24 s each on 4 vCPUs (Intel Xeon), summing to 67 s.", "Together these used 21 vCPU-minutes."]}}